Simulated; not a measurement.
{"formula": "AgAuF", "space_group": "P3m1", "property": "relaxed structure and formation energy", "method": {"name": "r²SCAN", "program": "our DFT code", "known_error": "On oxides and halides in our tests, it missed measured formation enthalpies by 0.07 eV per atom and volumes by 1% on average. Its competing phases and elements may have used any of our builds. Put on one zero, their energies agreed within 0.13 meV per atom in nine of ten, but about one magnetic run in fifty ended in another state."}, "notes": ["A learned potential took the relaxation's first steps, and DFT finished it. No distortion of lower symmetry was looked for, except any that an order of spins or orbitals brings, so the crystal may be unstable against one.", "The values with spin–orbit coupling rest on a further run, with no atom moved. All the others leave it out. In our tests on six compounds, our DFT code and VASP differed by 0.01 eV per atom on average in the coupling's effect on the formation energy.", "The hull is built from a list of measured and predicted phases of these elements, in the same method. Most of those were relaxed by a learned potential and then loosely by DFT, which in a few left the potential's cell as it was.", "In our tests the cohesive energies of 22 transition metals missed by 0.4 eV per atom on average, and a compound carries its elements' errors in proportion.", "The states at the Fermi level are averaged over about 0.1 eV.", "The formation energy is relative to fcc Ag, fcc Au and F₂ molecules.", "Our list of phases has no other structure of this formula, so none was compared."], "structure": {"cell": {"a": 2.952, "c": 5.942}, "sites": [["Ag", "1a", 0, 0, 0], ["Au", "1b", "1/3", "2/3", 0.378], ["F", "1c", "2/3", "1/3", 0.7227]], "relaxed_in": "r²SCAN", "before_relaxation": {"source": "a calculated one from the Alexandria database", "space_group": "P3m1", "cell": {"a": 3.006, "c": 6.012}, "sites": [["Ag", "1a", 0, 0, 0], ["Au", "1b", "1/3", "2/3", 0.3769], ["F", "1c", "2/3", "1/3", 0.7212]]}}, "values": {"formation_energy_eV_per_atom": -0.697, "energy_above_hull_meV_per_atom": 76, "cohesive_energy_eV_per_atom": 3.09, "band_gap_eV": 0.0, "states_at_fermi_level_per_eV_per_atom": 0.12, "unenhanced_sommerfeld_coefficient_mJ_per_K2_per_mol_of_atoms": 0.28, "density_g_per_cm3": 11.99, "volume_Å3_per_atom": 14.95, "magnetic_order": "none", "formation_energy_with_spin_orbit_eV_per_atom": -0.685, "band_gap_with_spin_orbit_eV": 0.0, "states_at_fermi_level_with_spin_orbit_per_eV_per_atom": 0.13, "dimensions_of_bonding": 3, "is_polar": true, "nearest_neighbours_Å": {"Ag–F": 2.37, "Au–F": 2.67}, "neighbours": {"Ag": "3 F at 2.37 Å, 3 Au at 2.82 Å and 6 Ag at 2.95 Å", "Au": "3 F at 2.67 Å, 3 Ag at 2.82 Å and 6 Au at 2.95 Å", "F": "3 Ag at 2.37 Å and 3 Au at 2.67 Å"}, "lowest_mixture_of_other_formulas": [{"formula": "AgF", "space_group": "P6_3/mmc", "share_of_atoms": 0.667, "formation_energy_eV_per_atom": -1.159, "structure_is_from": "our own calculations"}, {"formula": "Au", "share_of_atoms": 0.333}], "energy_above_that_mixture_meV_per_atom": 76}, "notes_on_the_results": {"notes": ["Through its 3 F, Ag shares edges with 3 Au, and corners with 6 Ag (Ag–F–Ag 77°) and 3 Au. Through its 3 F, Au shares edges with 3 Ag, and corners with 3 Ag and 6 Au (Au–F–Au 67°).", "The AgF in the mixture lies 20 meV per atom below a measured form, which is in space group Fm-3m (COD 9008598).", "No lower state came from starting with parallel or opposed spins."]}, "run_times": {"relaxation_and_ground_state": ["The learned potential PET-MAD, first guess at the structure, which DFT may not use (3 atoms): 15 s on 4 vCPUs (AMD EPYC).", "Our DFT code, r²SCAN single point, 9 runs: from 5 s (3 atoms, 864 k-points, spin-polarised, light settings) to 19 s (6 atoms, 432 k-points, spin-polarised, light settings) on 4 vCPUs (AMD EPYC), summing to 74 s.", "Our DFT code, r²SCAN relaxation (3 atoms, 1,125 k-points, 6 steps): 8 s on 4 vCPUs (AMD EPYC).", "Our DFT code, r²SCAN relaxation (3 atoms, 5,324 k-points, 5 steps): 16 s on 16 vCPUs (AMD EPYC).", "Our DFT code, r²SCAN single point with band energies (3 atoms, 1,125 k-points, bands at 535 k-points): 14 s on 4 vCPUs (AMD EPYC).", "Our DFT code, r²SCAN single point with density of states (3 atoms, 3,610 k-points): 15 s on 4 vCPUs (AMD EPYC).", "Our DFT code, r²SCAN+SOC single point with density of states (3 atoms, 3,610 k-points): 21 s on 16 vCPUs (AMD EPYC).", "Together these used 18 vCPU-minutes."]}}